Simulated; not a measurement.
{"formula": "MgCrBO4", "space_group": "Pnma", "property": "infrared spectrum", "method": {"name": "r²SCAN+U (U = 1 eV on Cr), from the harmonic vibrations at Γ and the Born charges, with those charges from Berry phases, and with the electronic permittivity in HSE06", "program": "dft", "known_error": "In our tests of r²SCAN on 200 measured infrared and Raman lines of 41 crystals, half of the frequencies were within 1.6% and nine in ten within 7%, soft ones worst, but no intensity was compared with a measurement; none of those tests was on a magnet."}, "notes": ["In our tests HSE06's electronic permittivity was 5% below the measured one in MnO, and 7 to 25% below PBEsol+U's in four oxides.", "By symmetry, the optical modes are 11Ag + 7B1g + 11B2g + 7B3g, seen in Raman spectra alone; 13B1u + 9B2u + 13B3u, seen in infrared spectra alone; and 10Au, seen in neither.", "Only a few kinds of bond are examined in naming a mode's motion, so it may also stretch others.", "The lines are at their harmonic, transverse frequencies. Stability away from Γ wasn't calculated. Intensities are areas, averaged over directions and for a mole of the formula as it's written. A relative one has the largest as 100, and is null where symmetry forbids the line. Brackets give the direction of the field that is absorbed. Only the main shares of the kinetic energy are given.", "The remaining notes are on the crystal's structure and ground state.", "In our tests on oxides, the gap in r²SCAN with a U missed measured ones by 0.5 eV on average, and was about as often too wide as too narrow.", "r²SCAN+U can choose the wrong magnetic order, or give one to a crystal that really has none."], "caution": "Some of these results are doubtful; see the notes after them.", "structure": {"cell": {"a": 9.939, "b": 5.792, "c": 4.424}, "sites": [["Mg", "4c", 0.2244, 0.25, 0.4886], ["Cr", "4a", 0, 0, 0], ["B", "4c", 0.4088, 0.25, 0.9162], ["O", "4c", 0.0509, 0.25, 0.7268], ["O", "4c", 0.4124, 0.25, 0.245], ["O", "8d", 0.1544, 0.5437, 0.2786]], "relaxed_in": "r²SCAN+U (U = 1 eV on Cr)", "starting_structure": "a guess, made by putting other elements into another crystal's structure, and relaxing or resizing it with learned potentials"}, "values": {"infrared_active_lines": 35, "strongest_line_cm-1": 991, "its_intensity_km_per_mol": 1093, "total_intensity_km_per_mol": 5384, "highest_polar_longitudinal_frequency_cm-1": 1160, "lines": [{"frequency_cm-1": 118, "symmetry": "Au", "relative_intensity": null, "raman_active": false, "kinetic_energy": "Cr 50%, O 40%"}, {"frequency_cm-1": 138, "symmetry": "B3u (∥ a)", "relative_intensity": 0, "raman_active": false, "kinetic_energy": "Cr 50%, O 40%"}, {"frequency_cm-1": 195, "symmetry": "B1u (∥ c)", "relative_intensity": 0, "raman_active": false, "kinetic_energy": "Cr 55%, O 38%"}, {"frequency_cm-1": 208, "symmetry": "B3g", "relative_intensity": null, "raman_active": true, "kinetic_energy": "Mg 65%, O 30%"}, {"frequency_cm-1": 210, "symmetry": "Au", "relative_intensity": null, "raman_active": false, "kinetic_energy": "Cr 62%, O 29%"}, {"frequency_cm-1": 226, "symmetry": "B2u (∥ b)", "relative_intensity": 0, "raman_active": false, "kinetic_energy": "Cr 57%, O 29%"}, {"frequency_cm-1": 232, "symmetry": "Ag", "relative_intensity": null, "raman_active": true, "kinetic_energy": "Mg 71%, O 26%"}, {"frequency_cm-1": 265, "symmetry": "B2u (∥ b)", "relative_intensity": 0, "raman_active": false, "kinetic_energy": "Cr 82%"}, {"frequency_cm-1": 265, "symmetry": "Au", "relative_intensity": null, "raman_active": false, "kinetic_energy": "Cr 81%"}, {"frequency_cm-1": 275, "symmetry": "B1u (∥ c)", "relative_intensity": 0, "raman_active": false, "kinetic_energy": "Mg 44%, Cr 41%, O 15%"}, {"frequency_cm-1": 277, "symmetry": "B2g", "relative_intensity": null, "raman_active": true, "kinetic_energy": "Mg 57%, O 32%"}, {"frequency_cm-1": 286, "symmetry": "B2u (∥ b)", "relative_intensity": 6, "raman_active": false, "kinetic_energy": "Cr 42%, Mg 39%, O 17%"}, {"frequency_cm-1": 292, "symmetry": "Ag", "relative_intensity": null, "raman_active": true, "kinetic_energy": "Mg 49%, O 40%"}, {"frequency_cm-1": 294, "symmetry": "B1g", "relative_intensity": null, "raman_active": true, "kinetic_energy": "Mg 46%, O 44%", "motion": "stretches Mg–O"}, {"frequency_cm-1": 295, "symmetry": "B1u (∥ c)", "relative_intensity": 4, "raman_active": false, "kinetic_energy": "Mg 66%, Cr 24%"}, {"frequency_cm-1": 300, "symmetry": "B3u (∥ a)", "relative_intensity": 0, "raman_active": false, "kinetic_energy": "Mg 88%"}, {"frequency_cm-1": 314, "symmetry": "Au", "relative_intensity": null, "raman_active": false, "kinetic_energy": "Mg 57%, O 22%, Cr 19%", "motion": "stretches Mg–O"}, {"frequency_cm-1": 315, "symmetry": "B2g", "relative_intensity": null, "raman_active": true, "kinetic_energy": "Mg 48%, O 47%"}, {"frequency_cm-1": 323, "symmetry": "B3u (∥ a)", "relative_intensity": 3, "raman_active": false, "kinetic_energy": "Cr 64%, O 29%"}, {"frequency_cm-1": 370, "symmetry": "Ag", "relative_intensity": null, "raman_active": true, "kinetic_energy": "O 64%, Mg 31%", "motion": "stretches Mg–O"}, {"frequency_cm-1": 371, "symmetry": "B1u (∥ c)", "relative_intensity": 0, "raman_active": false, "kinetic_energy": "Mg 51%, Cr 25%, O 19%", "motion": "stretches Mg–O"}, {"frequency_cm-1": 372, "symmetry": "B1g", "relative_intensity": null, "raman_active": true, "kinetic_energy": "O 50%, Mg 49%", "motion": "stretches Mg–O"}, {"frequency_cm-1": 383, "symmetry": "B3g", "relative_intensity": null, "raman_active": true, "kinetic_energy": "O 81%, Mg 19%", "motion": "turns BO₄ groups"}, {"frequency_cm-1": 384, "symmetry": "B2g", "relative_intensity": null, "raman_active": true, "kinetic_energy": "O 80%", "motion": "shifts BO₄ groups"}, {"frequency_cm-1": 386, "symmetry": "B3u (∥ a)", "relative_intensity": 13, "raman_active": false, "kinetic_energy": "Mg 59%, Cr 29%", "motion": "stretches Mg–O"}, {"frequency_cm-1": 391, "symmetry": "Ag", "relative_intensity": null, "raman_active": true, "kinetic_energy": "O 55%, Mg 40%", "motion": "stretches Mg–O"}, {"frequency_cm-1": 403, "symmetry": "B3g", "relative_intensity": null, "raman_active": true, "kinetic_energy": "O 73%", "motion": "shifts BO₄ groups"}, {"frequency_cm-1": 410, "symmetry": "B3u (∥ a)", "relative_intensity": 35, "raman_active": false, "kinetic_energy": "Cr 40%, O 40%", "motion": "stretches Mg–O and Cr–O"}, {"frequency_cm-1": 411, "symmetry": "B1g", "relative_intensity": null, "raman_active": true, "kinetic_energy": "O 90%", "motion": "turns BO₄ groups"}, {"frequency_cm-1": 413, "symmetry": "Au", "relative_intensity": null, "raman_active": false, "kinetic_energy": "O 77%, Mg 19%", "motion": "turns BO₄ groups"}, {"frequency_cm-1": 414, "symmetry": "B2u (∥ b)", "relative_intensity": 14, "raman_active": false, "kinetic_energy": "O 70%, Cr 15%", "motion": "turns BO₄ groups"}, {"frequency_cm-1": 434, "symmetry": "Ag", "relative_intensity": null, "raman_active": true, "kinetic_energy": "O 94%", "motion": "stretches Cr–O"}, {"frequency_cm-1": 434, "symmetry": "B1u (∥ c)", "relative_intensity": 42, "raman_active": false, "kinetic_energy": "O 50%, Cr 37%", "motion": "stretches Cr–O"}, {"frequency_cm-1": 441, "symmetry": "B2g", "relative_intensity": null, "raman_active": true, "kinetic_energy": "Mg 58%, O 39%", "motion": "stretches Mg–O"}, {"frequency_cm-1": 449, "symmetry": "Au", "relative_intensity": null, "raman_active": false, "kinetic_energy": "O 49%, Cr 44%", "motion": "stretches Cr–O"}, {"frequency_cm-1": 452, "symmetry": "B1u (∥ c)", "relative_intensity": 1, "raman_active": false, "kinetic_energy": "O 82%"}, {"frequency_cm-1": 452, "symmetry": "B2u (∥ b)", "relative_intensity": 31, "raman_active": false, "kinetic_energy": "O 59%, Cr 37%", "motion": "stretches Cr–O"}, {"frequency_cm-1": 460, "symmetry": "B3u (∥ a)", "relative_intensity": 6, "raman_active": false, "kinetic_energy": "O 82%"}, {"frequency_cm-1": 460, "symmetry": "B2g", "relative_intensity": null, "raman_active": true, "kinetic_energy": "O 86%"}, {"frequency_cm-1": 494, "symmetry": "B1g", "relative_intensity": null, "raman_active": true, "kinetic_energy": "O 95%", "motion": "turns BO₄ groups"}, {"frequency_cm-1": 495, "symmetry": "Au", "relative_intensity": null, "raman_active": false, "kinetic_energy": "O 63%, Cr 27%", "motion": "stretches Cr–O"}, {"frequency_cm-1": 495, "symmetry": "B2u (∥ b)", "relative_intensity": 9, "raman_active": false, "kinetic_energy": "O 71%, Cr 19%", "motion": "turns BO₄ groups"}, {"frequency_cm-1": 498, "symmetry": "B3g", "relative_intensity": null, "raman_active": true, "kinetic_energy": "O 96%", "motion": "turns BO₄ groups"}, {"frequency_cm-1": 510, "symmetry": "B3u (∥ a)", "relative_intensity": 6, "raman_active": false, "kinetic_energy": "O 53%, Cr 40%", "motion": "stretches Cr–O"}, {"frequency_cm-1": 513, "symmetry": "B1u (∥ c)", "relative_intensity": 3, "raman_active": false, "kinetic_energy": "O 56%, Cr 23%, B 18%", "motion": "stretches Cr–O"}, {"frequency_cm-1": 534, "symmetry": "Ag", "relative_intensity": null, "raman_active": true, "kinetic_energy": "O 86%", "motion": "stretches Cr–O"}, {"frequency_cm-1": 537, "symmetry": "B2g", "relative_intensity": null, "raman_active": true, "kinetic_energy": "O 87%", "motion": "stretches Cr–O"}, {"frequency_cm-1": 539, "symmetry": "B3u (∥ a)", "relative_intensity": 0, "raman_active": false, "kinetic_energy": "O 81%"}, {"frequency_cm-1": 540, "symmetry": "B1g", "relative_intensity": null, "raman_active": true, "kinetic_energy": "O 99%", "motion": "bends BO₄ groups"}, {"frequency_cm-1": 544, "symmetry": "B1u (∥ c)", "relative_intensity": 23, "raman_active": false, "kinetic_energy": "O 66%, Cr 28%"}, {"frequency_cm-1": 550, "symmetry": "Au", "relative_intensity": null, "raman_active": false, "kinetic_energy": "O 93%", "motion": "bends BO₄ groups"}, {"frequency_cm-1": 559, "symmetry": "B3g", "relative_intensity": null, "raman_active": true, "kinetic_energy": "O 99%", "motion": "bends BO₄ groups"}, {"frequency_cm-1": 565, "symmetry": "B2u (∥ b)", "relative_intensity": 5, "raman_active": false, "kinetic_energy": "O 94%", "motion": "bends BO₄ groups"}, {"frequency_cm-1": 608, "symmetry": "Ag", "relative_intensity": null, "raman_active": true, "kinetic_energy": "O 97%", "motion": "bends BO₄ groups"}, {"frequency_cm-1": 612, "symmetry": "B2g", "relative_intensity": null, "raman_active": true, "kinetic_energy": "O 88%", "motion": "bends BO₄ groups"}, {"frequency_cm-1": 632, "symmetry": "B2u (∥ b)", "relative_intensity": 15, "raman_active": false, "kinetic_energy": "O 91%", "motion": "bends BO₄ groups"}, {"frequency_cm-1": 633, "symmetry": "B1u (∥ c)", "relative_intensity": 12, "raman_active": false, "kinetic_energy": "O 81%", "motion": "bends BO₄ groups"}, {"frequency_cm-1": 637, "symmetry": "Au", "relative_intensity": null, "raman_active": false, "kinetic_energy": "O 89%", "motion": "bends BO₄ groups"}, {"frequency_cm-1": 657, "symmetry": "B3u (∥ a)", "relative_intensity": 1, "raman_active": false, "kinetic_energy": "O 81%", "motion": "bends BO₄ groups"}, {"frequency_cm-1": 683, "symmetry": "B3g", "relative_intensity": null, "raman_active": true, "kinetic_energy": "O 99%", "motion": "bends BO₄ groups"}, {"frequency_cm-1": 684, "symmetry": "B1g", "relative_intensity": null, "raman_active": true, "kinetic_energy": "O 99%", "motion": "bends BO₄ groups"}, {"frequency_cm-1": 713, "symmetry": "B1u (∥ c)", "relative_intensity": 6, "raman_active": false, "kinetic_energy": "O 92%", "motion": "bends BO₄ groups"}, {"frequency_cm-1": 714, "symmetry": "B3u (∥ a)", "relative_intensity": 0, "raman_active": false, "kinetic_energy": "O 93%", "motion": "bends BO₄ groups"}, {"frequency_cm-1": 755, "symmetry": "Ag", "relative_intensity": null, "raman_active": true, "kinetic_energy": "O 87%", "motion": "bends BO₄ groups"}, {"frequency_cm-1": 760, "symmetry": "Ag", "relative_intensity": null, "raman_active": true, "kinetic_energy": "O 67%, B 33%", "motion": "stretches B–O"}, {"frequency_cm-1": 764, "symmetry": "B2g", "relative_intensity": null, "raman_active": true, "kinetic_energy": "O 91%", "motion": "bends BO₄ groups"}, {"frequency_cm-1": 786, "symmetry": "B2g", "relative_intensity": null, "raman_active": true, "kinetic_energy": "O 67%, B 33%", "motion": "stretches B–O"}, {"frequency_cm-1": 795, "symmetry": "B3u (∥ a)", "relative_intensity": 16, "raman_active": false, "kinetic_energy": "O 69%, B 26%", "motion": "stretches B–O"}, {"frequency_cm-1": 804, "symmetry": "B1u (∥ c)", "relative_intensity": 0, "raman_active": false, "kinetic_energy": "O 91%", "motion": "stretches B–O symmetrically"}, {"frequency_cm-1": 848, "symmetry": "Ag", "relative_intensity": null, "raman_active": true, "kinetic_energy": "O 63%, B 36%", "motion": "stretches B–O"}, {"frequency_cm-1": 853, "symmetry": "B3u (∥ a)", "relative_intensity": 25, "raman_active": false, "kinetic_energy": "O 56%, B 39%", "motion": "stretches B–O"}, {"frequency_cm-1": 858, "symmetry": "B2g", "relative_intensity": null, "raman_active": true, "kinetic_energy": "O 60%, B 37%", "motion": "stretches B–O"}, {"frequency_cm-1": 892, "symmetry": "B2u (∥ b)", "relative_intensity": 82, "raman_active": false, "kinetic_energy": "B 78%, O 21%", "motion": "stretches B–O antisymmetrically"}, {"frequency_cm-1": 915, "symmetry": "B1u (∥ c)", "relative_intensity": 27, "raman_active": false, "kinetic_energy": "B 58%, O 37%", "motion": "stretches B–O antisymmetrically"}, {"frequency_cm-1": 921, "symmetry": "B3g", "relative_intensity": null, "raman_active": true, "kinetic_energy": "B 79%, O 21%", "motion": "stretches B–O antisymmetrically"}, {"frequency_cm-1": 937, "symmetry": "Au", "relative_intensity": null, "raman_active": false, "kinetic_energy": "B 73%, O 24%", "motion": "stretches B–O antisymmetrically"}, {"frequency_cm-1": 970, "symmetry": "B1g", "relative_intensity": null, "raman_active": true, "kinetic_energy": "B 75%, O 23%", "motion": "stretches B–O antisymmetrically"}, {"frequency_cm-1": 991, "symmetry": "B1u (∥ c)", "relative_intensity": 100, "raman_active": false, "kinetic_energy": "B 77%, O 22%", "motion": "stretches B–O antisymmetrically"}, {"frequency_cm-1": 992, "symmetry": "Ag", "relative_intensity": null, "raman_active": true, "kinetic_energy": "B 78%, O 22%", "motion": "stretches B–O antisymmetrically"}, {"frequency_cm-1": 993, "symmetry": "B3u (∥ a)", "relative_intensity": 4, "raman_active": false, "kinetic_energy": "B 82%, O 16%", "motion": "stretches B–O antisymmetrically"}, {"frequency_cm-1": 1002, "symmetry": "B2g", "relative_intensity": null, "raman_active": true, "kinetic_energy": "B 78%, O 22%", "motion": "stretches B–O antisymmetrically"}]}, "ground_state": {"method": "r²SCAN+U", "program": "dft", "energy_above_hull_meV_per_atom": 0, "magnetic_order": "antiferromagnetic"}, "notes_on_the_results": {"notes": ["The second strongest line, at 892 cm⁻¹, is 82% as strong as the strongest, so a small error could make them change places.", "The Born charges, as means over directions and each element's atoms, are 2.19 for Mg, 2.84 for Cr, 2.36 for B and −1.85 for O. A line's dipole needn't follow from the mean Born charges, since their principal values run from 1.89 to 3.86 for Cr, from 1.52 to 3.30 for B and from −2.81 to −1.08 for O."]}, "run_times": {"this_property": ["r²SCAN+U finite-difference Γ-point phonons with their ground state (28 atoms, 40 k-points, spin-polarised): 11 min on 16 vCPUs (Intel Xeon).", "r²SCAN+U single point with Berry-phase polarisation, 26 runs (28 atoms, 60 k-points, spin-polarised): 11 to 46 s each on 16 vCPUs (Intel Xeon), summing to 10 min.", "HSE06 single point (28 atoms, 12 k-points, spin-polarised): 36 s on 16 vCPUs (Intel Xeon).", "HSE06 DFPT permittivity and Born charges with their ground state (28 atoms, 12 k-points, further k-points of its own for the field's response, spin-polarised): 7.1 min on 16 vCPUs (Intel Xeon).", "Together these used 7.7 vCPU-hours."]}}